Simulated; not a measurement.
{"reaction": "Si(NMe2)3(NEtMe) → Si(NMe2)2(NEtMe) + NMe2", "what": "Loss of NMe2 from tris(dimethylamino)(ethylmethylamino)silane as a radical, in the gas", "ligands": {"NMe2": "dimethylamido", "NEtMe": "ethylmethylamido"}, "about": "Each species is calculated as one uncharged molecule in vacuum, in its lowest form found, whatever its form in a real solid, liquid or vapour. Molecules are chosen to fill series, and some have never been made.", "series": ["Loss of NMe2 from M(NMe2)3(NEtMe) as a radical, in the gas", "Loss of X from Si(NEtMe)X3 as a radical, in the gas", "Loss of NMe2 from Si(NMe2)3Z as a radical, in the gas"], "method": {"program": "The DFT code, in Gaussian basis sets, with all electrons and scalar relativity (X2C).", "structures": "Shapes, conformers and spins were searched with the learned potential OrbMol-v2. The lowest few of each spin were then relaxed in PBE0-D3(BJ), which also gave the harmonic vibrations. That used x2c-TZVPPall on C and H, and the energies' basis on other atoms.", "energies": "Single points on those structures, each with a search for lower electronic states, in x2c-TZVPPall (quadruple zeta from K on) with added diffuse functions, and with no counterpoise correction. Open shells are unrestricted, and so is a singlet where that lowers it. Each species has the spin that is lowest in ωB97M-V, which is the main method. ωB97M(2) is a double hybrid.", "CCSD(T)": "On restricted Hartree–Fock orbitals, in x2c-TZVPPall, plus MP2's change on going to x2c-QZVPPall with added diffuse functions. Hf to Hg instead have cc-pwCVTZ-PP and cc-pwCVQZ-PP, with core potentials. The valence is correlated, with any shells just under it, and the rest is frozen. It isn't extrapolated to a complete basis.", "thermal_terms": "An ideal gas at 1 bar, of rigid rotors with PBE0-D3(BJ)'s unscaled harmonic vibrations. The entropy of modes under about 100 cm⁻¹ is damped by Grimme's formula. Only one conformer counts, so entropies and free energies of floppy molecules are rough. All the methods share these terms, and the spin–orbit shift.", "charges_and_bond_orders": "Intrinsic charges and spin populations come from the DFT code's own form of intrinsic atomic orbitals, and bond orders are Wiberg–Mayer indices in similar orbitals.", "spin_orbit_coupling": "Only degenerate radicals' first-order lowering is counted, from their PBE0 orbitals, or for a free atom from the DFT code's built-in PBE atom."}, "check_against_measurements": "This reaction counts as unchecked, as the check had too few cases like it. On 36 measured main-group bond enthalpies (nearly all to H, halogens or alkyls, and none of them to Ga or In), ωB97M-V is off by a mean of 10 kJ/mol (3.1%), and passes the marks that were set beforehand.", "check_of_the_search": "Of 139 random reactions that were searched again, with 2.5 times the effort and other random starts, 0 of 263 species and 2 of 32 saddles came out over 4 kJ/mol lower. The largest fall in a barrier was 41 kJ/mol (13%). The reaction enthalpies moved by a mean of 0.1 kJ/mol (0.04%). That leaves out 1 whose repeat hadn't ended.", "products_less_reactants": {"enthalpy_at_298_K_kJ_per_mol": {"ωB97M-V": 424.2, "PBE0-D3(BJ)": 391.8, "r²SCAN-D4": 374.3, "ωB97M(2)": 421.8, "CCSD(T)": 418.6}, "agreement": "The 5 values agree on its sign. They span 50 kJ/mol, or 12% of ωB97M-V's.", "its_parts_kJ_per_mol": {"ωB97M-V electronic energy": 438.9, "spin–orbit shift": 0.0, "PBE0-D3(BJ) zero-point energy": -18.9, "heating to 298 K": 4.2}, "PBE0-D3(BJ)_entropy_at_298_K_J_per_mol_K": 218, "ωB97M-V_Gibbs_energy_at_1_bar_kJ_per_mol": {"298 K": 359, "500 K": 316, "700 K": 273}, "D3(BJ)_dispersion's_part_of_PBE0's_value_kJ_per_mol": 27.4}, "the_broken_bond_in_PBE0-D3(BJ)": {"ligand": "NMe2", "distances_Å": {"Si–N": 1.721}, "bond_order": 0.81, "relaxed_force_constant_N_per_m": 413, "ligand's_intrinsic_charge_e": -0.37, "ligand's_Bader_charge_e": -0.79, "electronic_energy_to_part_the_unrelaxed_fragments_kJ_per_mol": 415, "their_relaxation_afterwards_kJ_per_mol": {"the rest": -8, "the ligand": -1}}, "ceilings_on_the_rate": {"method": "A rough ceiling, as no path was searched: the equilibrium constant, times the rate at which the two products would rejoin if every collision of hard spheres 5 Å across did so, and at most kT/h. A barrier to rejoining, a change of spin or the need to line up makes the real rate lower, perhaps by powers of ten. It's the forward rate alone, in the high-pressure limit, so a small molecule at a reactor's pressure can be far slower, and a surface far faster. The rates aren't checked against measurements, and an error of 10 kJ/mol changes one 8-fold at 300 °C. The methods share their entropies, whose error can be tenfold too, and isn't in the spread.", "200 °C": {"log10_of_the_rate_per_s": {"ωB97M-V": -25.7, "PBE0-D3(BJ)": -22.1, "r²SCAN-D4": -20.2, "ωB97M(2)": -25.4, "CCSD(T)": -25.1}, "spread_across_methods_in_powers_of_ten": 5.5, "in_ωB97M-V": {"set_by": "the products' parting", "ΔH_kJ_per_mol": 423, "log10_of_the_prefactor_of_exp(−ΔH/RT)_per_s": 21.0}}, "300 °C": {"log10_of_the_rate_per_s": {"ωB97M-V": -17.6, "PBE0-D3(BJ)": -14.6, "r²SCAN-D4": -13.0, "ωB97M(2)": -17.4, "CCSD(T)": -17.1}, "spread_across_methods_in_powers_of_ten": 4.6, "in_ωB97M-V": {"set_by": "the products' parting", "ΔH_kJ_per_mol": 423, "log10_of_the_prefactor_of_exp(−ΔH/RT)_per_s": 20.9}}, "400 °C": {"log10_of_the_rate_per_s": {"ωB97M-V": -11.9, "PBE0-D3(BJ)": -9.4, "r²SCAN-D4": -8.1, "ωB97M(2)": -11.7, "CCSD(T)": -11.5}, "spread_across_methods_in_powers_of_ten": 3.9, "in_ωB97M-V": {"set_by": "the products' parting", "ΔH_kJ_per_mol": 422, "log10_of_the_prefactor_of_exp(−ΔH/RT)_per_s": 20.8}}}, "species": [{"species": "Si(NMe2)3(NEtMe)", "name": "tris(dimethylamino)(ethylmethylamino)silane", "formula": "C9H26N4Si", "spin": "singlet", "starts_relaxed": {"by the learned potential": 40, "by DFT, until clearly higher": 2}, "in_PBE0-D3(BJ)": {"bonds_to_the_centre": [{"ligand": "NMe2", "count": 3, "distances_Å": {"Si–N": 1.72}, "bond_order": 0.81, "relaxed_force_constant_N_per_m": 414, "ligand's_intrinsic_charge_e": -0.37}, {"ligand": "NEtMe", "count": 1, "distances_Å": {"Si–N": 1.72}, "bond_order": 0.81, "relaxed_force_constant_N_per_m": 414, "ligand's_intrinsic_charge_e": -0.37}], "angles_degrees": {"N–Si–N": [104, 105, 112]}, "centre's_charge_e": {"intrinsic": 1.48, "Bader": 3.15}, "dipole_moment_D": 0.08, "highest_filled_level_eV": -5.83, "orbital_gap_eV": 5.58, "zero_point_energy_kJ_per_mol": 947.3, "entropy_at_298_K_J_per_mol_K": 595, "strongest_harmonic_infrared_bands_[cm⁻¹,km/mol]": [[1023, 382], [1331, 205], [2972, 578], [3002, 177], [3007, 209]], "atoms_Å": "Si 0.000 0.000 0.000; C 1.294 -2.296 0.857; N 0.336 -1.687 -0.027; C -0.489 -2.647 -0.713; H 1.930 -3.007 0.315; H 1.943 -1.539 1.297; H 0.814 -2.850 1.678; H -1.206 -2.139 -1.359; H -1.054 -3.284 -0.016; H 0.118 -3.315 -1.339; C -1.343 1.452 -1.942; N -0.444 0.376 -1.620; C 0.235 -0.154 -2.773; H -0.818 2.325 -2.358; H -1.886 1.778 -1.055; H -2.085 1.134 -2.686; H 0.920 -0.949 -2.479; H 0.814 0.616 -3.303; H -0.480 -0.571 -3.496; C 2.362 1.395 -0.391; N 1.356 0.921 0.521; C 1.731 1.070 1.903; H 2.007 1.333 -1.419; H 3.297 0.818 -0.320; H 2.612 2.444 -0.188; H 2.663 0.535 2.140; H 0.947 0.683 2.554; H 1.894 2.126 2.158; C -3.534 -0.507 0.659; C -2.260 -0.586 1.488; N -1.247 0.380 1.123; C -1.507 1.719 1.589; H -4.263 -1.248 0.995; H -3.317 -0.693 -0.395; H -4.003 0.476 0.736; H -1.832 -1.587 1.396; H -2.506 -0.453 2.550; H -1.589 1.745 2.684; H -2.437 2.142 1.186; H -0.693 2.382 1.297"}}, {"species": "Si(NMe2)2(NEtMe)", "name": "bis(dimethylamido)(ethylmethylamido)silicon", "formula": "C7H20N3Si", "spin": "doublet", "⟨S²⟩_in_ωB97M-V": 0.752, "starts_relaxed": {"by the learned potential": 32, "by DFT, until clearly higher": 2}, "in_PBE0-D3(BJ)": {"bonds_to_the_centre": [{"ligand": "NMe2", "count": 1, "distances_Å": {"Si–N": 1.731}, "bond_order": 0.89, "relaxed_force_constant_N_per_m": 367, "ligand's_intrinsic_charge_e": -0.33}, {"ligand": "NMe2", "count": 1, "distances_Å": {"Si–N": 1.721}, "bond_order": 0.89, "relaxed_force_constant_N_per_m": 410, "ligand's_intrinsic_charge_e": -0.35}, {"ligand": "NEtMe", "count": 1, "distances_Å": {"Si–N": 1.725}, "bond_order": 0.89, "relaxed_force_constant_N_per_m": 399, "ligand's_intrinsic_charge_e": -0.34}], "angles_degrees": {"N–Si–N": [107, 111]}, "centre's_charge_e": {"intrinsic": 1.02, "Bader": 2.32}, "centre's_intrinsic_spin_population": 0.69, "dipole_moment_D": 1.0, "highest_filled_level_eV": -4.5, "orbital_gap_eV": 3.33, "zero_point_energy_kJ_per_mol": 725.7, "entropy_at_298_K_J_per_mol_K": 534, "strongest_harmonic_infrared_bands_[cm⁻¹,km/mol]": [[1017, 348], [1236, 126], [2979, 313], [2987, 205], [3017, 180]], "atoms_Å": "Si 0.000 0.000 0.000; C -1.381 -0.265 2.429; N -0.294 0.306 1.678; C 0.770 0.819 2.506; H -1.828 0.487 3.091; H -2.158 -0.623 1.755; H -1.056 -1.104 3.060; H 1.581 1.206 1.886; H 1.189 0.047 3.166; H 0.411 1.639 3.141; C -0.054 2.803 -0.229; N 0.347 1.517 -0.736; C 1.031 1.577 -2.002; H 0.810 3.465 -0.083; H -0.563 2.687 0.727; H -0.741 3.311 -0.922; H 1.336 0.576 -2.315; H 1.934 2.199 -1.942; H 0.392 1.998 -2.791; C -3.660 0.210 -0.896; C -2.319 -0.050 -1.566; N -1.371 -0.751 -0.728; C -1.615 -2.163 -0.570; H -3.531 0.839 -0.012; H -4.142 -0.719 -0.583; H -4.341 0.721 -1.581; H -2.477 -0.625 -2.489; H -1.874 0.902 -1.862; H -0.792 -2.625 -0.020; H -1.687 -2.665 -1.544; H -2.539 -2.377 -0.019"}}, {"species": "NMe2", "name": "dimethylaminyl radical", "formula": "C2H6N", "smiles": "C[N]C", "spin": "doublet", "⟨S²⟩_in_ωB97M-V": 0.754}], "run_times": ["search over shapes, conformers and spins, with the learned potential OrbMol-v2, 3 runs (9 to 40 atoms): 11 to 256 s each on 4 vCPUs (AMD EPYC).", "PBE0-D3(BJ) relaxations and vibrations, in the DFT code, 2 runs (31 to 40 atoms): 283 to 387 s each on 16 vCPUs (AMD EPYC).", "single points in four functionals, with PBE0's charges and bond orders, in the DFT code, 2 runs (31 to 40 atoms): 151 to 290 s each on 16 vCPUs (AMD EPYC, Intel Xeon).", "PBE0-D3(BJ) relaxations and vibrations, in the DFT code (9 atoms): 16 s on 4 vCPUs (AMD EPYC).", "single points in four functionals, with PBE0's charges and bond orders, in the DFT code (9 atoms): 31 s on 4 vCPUs (AMD EPYC).", "CCSD(T) in a triple-zeta basis, and MP2 in a quadruple-zeta one, in the DFT code, 2 runs (31 to 40 atoms): 89 to 94 s each on one H200.", "CCSD(T) in a triple-zeta basis, and MP2 in a quadruple-zeta one, in the DFT code (9 atoms): 28 s on 8 vCPUs (AMD EPYC).", "PBE0-D3(BJ) single points of the two unrelaxed fragments, in the DFT code (31 atoms): 16 s on 16 vCPUs (AMD EPYC)."]}